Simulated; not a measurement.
{"formula": "K2CeAcSe4", "space_group": "P2/m", "property": "orbital make-up of the electronic states", "method": {"name": "r²SCAN+rVV10, with Löwdin's projections of the states", "program": "our DFT code", "known_error": "In our tests on 61 crystals, our DFT code and VASP agreed within 0.05 eV on a centre and 1 point on a share nine times in ten, but another choice of orbitals often changes a share by 10 to 60% of itself, and typically moves a centre by 0.1 eV, or by 0.3 for an early metal's d and 0.7 for a metal's p."}, "notes": ["Our DFT code projects the states on free atoms' orbitals, made orthogonal by Löwdin's method, and our own script averages over energy, so counts and shares are approximate.", "A shell's centre is the mean energy of the middle 80% of its filled states, over all its element's atoms, and its marks are the means around their 10% and 90% points. Its count includes its share of the bonds, so a formally empty shell has one too.", "Energies are from the valence-band top, and states are counted down to −12 eV, or −17 for K 3p, Ce 5d, Ac 6d and Se 4p. A shell may have gaps between its marks, so its centre is a mean and needn't be a level. Weight in a distant band can pull a mark far out, and the centre too.", "The shares of the highest filled and the lowest empty state are means over any states that are degenerate with them. Those within 0.3 eV can differ, since a flatter band nearby can outweigh that state.", "The rest of the states lies in shells that aren't named, such as most elements' outer s, or in no orbital, as between the atoms. Most metals' empty p shells aren't projected on, so their neighbours' counts and shares take in part of that weight.", "The d shells of Ce and Ac are wide enough to take in part of the neighbours' states, so their weight in the filled states can be too high.", "The f shell of Ac is empty in the free atom, so its count is mixed in from other states, and its weight in the filled states depends much on the projection.", "These states are calculated without spin–orbit coupling, which would split Ce 4f and Se 4p.", "The remaining notes are on the crystal's structure and ground state.", "r²SCAN leaves the 4f electron of trivalent Ce at the Fermi level, which can make an insulator a metal. A partly filled 4f shell has several states in r²SCAN, and a calculation can end in one that is up to 0.1 eV per atom above the lowest.", "r²SCAN+rVV10 can choose the wrong magnetic order, or give one to a crystal that really has none."], "caution": "The crystal's structure or ground state is in some doubt; see the notes after the results.", "values": {"filled_shells": {"K 3p": {"electrons_per_atom": 6.0, "centre_eV": -14.19, "lower_mark_eV": -14.4, "upper_mark_eV": -14.0}, "Ce 5d": {"electrons_per_atom": 1.7, "centre_eV": null, "lower_mark_eV": null, "upper_mark_eV": -2.2}, "Ce 4f": {"electrons_per_atom": 1.2, "centre_eV": -0.21, "lower_mark_eV": -1.9, "upper_mark_eV": 0.0}, "Ac 6d": {"electrons_per_atom": 1.8, "centre_eV": null, "lower_mark_eV": null, "upper_mark_eV": -2.2}, "Ac 5f": {"electrons_per_atom": 0.4, "centre_eV": -2.24, "lower_mark_eV": -3.3, "upper_mark_eV": -1.7}, "Se 4p": {"electrons_per_atom": 4.8, "centre_eV": -2.46, "lower_mark_eV": -3.4, "upper_mark_eV": -1.7}}, "shares_within_0.3_eV_of_the_valence_band_top_percent": {"Ce 4f": 99}, "shares_within_0.3_eV_of_the_conduction_band_bottom_percent": {"Ce 4f": 90, "Ac 6d": 3, "Se 4p": 2, "Ce 5d": 2, "the rest": 2}, "shares_of_the_highest_filled_state_percent": {"Ce 4f": 100}, "shares_of_the_lowest_empty_state_percent": {"Ce 4f": 91, "Ce 5d": 5, "Ac 6d": 2, "Se 4p": 1, "Ac 5f": 1, "the rest": 1}}, "structure": {"cell": {"a": 7.731, "b": 4.46, "c": 7.982, "beta": 108.89}, "sites": [["K", "1a", 0, 0, 0], ["K", "1e", 0.5, 0.5, 0], ["Ce", "1f", 0, 0.5, 0.5], ["Ac", "1g", 0.5, 0, 0.5], ["Se", "2m", 0.2301, 0, 0.7154], ["Se", "2n", 0.2504, 0.5, 0.2796]], "relaxed_in": "r²SCAN+rVV10", "starting_structure": "a calculated one from the Alexandria database"}, "ground_state": {"method": "r²SCAN+rVV10", "program": "our DFT code", "energy_above_hull_meV_per_atom": 6, "magnetic_order": "antiferromagnetic", "kind_of_order_is_decided_in_this_method": false}, "notes_on_the_results": {"notes": ["Part of Ce 5d lies far down, among the s bands, which pull its lower mark down to −11.3 eV, and can pull its centre too, which comes out at −3.52 eV, so neither is given as a value.", "Part of Ac 6d lies far down, among the s bands, which pull its lower mark down to −12.5 eV, and can pull its centre too, which comes out at −4.03 eV, so neither is given as a value.", "The highest energy at which K 3p holds most of the states is −13.99 eV, and the next band begins 1.05 eV above that.", "The remaining notes are on the crystal's structure and ground state.", "The magnetic order is undecided, since the lowest states are too close to rank with confidence.", "The gap depends on the order: in r²SCAN+rVV10 and on the same k-points, another state, with a net moment of 1.0 μB per formula unit, has a gap that is 0.08 eV narrower.", "Beside the open 4f shell of trivalent Ce, the gap in r²SCAN+rVV10 usually opens at the 4f levels, and one of this size was typically a third of HSE06's in our tests."]}, "run_times": {"this_property": ["Our DFT code, r²SCAN+rVV10 single point with density of states (16 atoms, 48 k-points, 448-point k-mesh for the density of states, spin-polarised): 2.6 min on 16 vCPUs (Intel Xeon)."]}}